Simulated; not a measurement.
{"formula": "Sr2MgRh4Sb3", "space_group": "P-4m2", "property": "Bader charges", "method": {"name": "r²SCAN, with Bader's analysis of the density", "program": "our DFT code", "known_error": "In our tests on over 100 crystals, our DFT code's and VASP's mean charges of an element differed by 0.01 e in the median, and by about 0.3 e at most, in perchlorates, where our DFT code's match a calculation with all the electrons."}, "notes": ["Sites are numbered by element in the order of the structure's list, and are given only where an element's atoms differ by 0.05 e or more.", "A Bader charge is not an oxidation state: in a salt it's usually smaller, and in an alloy it also counts how the atoms share the space.", "Our own script averages the atoms' charges, and gives any maximum of the density on a bond between two like atoms of a non-metal or metalloid to those atoms.", "Electrons between the atoms, as in an electride, count as an atom's unless the density has a maximum there.", "The values leave out spin–orbit coupling."], "values": {"mean_charges_e": {"Sr": 1.4, "Mg": 1.52, "Rh": -0.99, "Sb": -0.12}, "charges_of_unlike_sites_e": {"Rh1": -0.58, "Rh2": -0.59, "Rh3": -1.4, "Sb1": -0.34, "Sb2": -0.01}, "mean_basin_volumes_Å3": {"Sr": 18.4, "Mg": 6.5, "Rh": 24.3, "Sb": 24.8}}, "structure": {"cell": {"a": 4.412, "c": 11.038}, "sites": [["Sr", "2g", 0, 0.5, 0.2495], ["Mg", "1a", 0, 0, 0], ["Rh", "1c", 0.5, 0.5, 0.5], ["Rh", "1d", 0, 0, 0.5], ["Rh", "2g", 0, 0.5, 0.8673], ["Sb", "1b", 0.5, 0.5, 0], ["Sb", "2g", 0, 0.5, 0.6313]], "relaxed_in": "r²SCAN", "starting_structure": "a calculated one from the Alexandria database"}, "ground_state": {"method": "r²SCAN", "program": "our DFT code", "energy_above_hull_meV_per_atom": 13, "magnetic_order": "none"}, "run_times": {"this_property": ["Our DFT code, r²SCAN single point with Bader charges (10 atoms, 384 k-points): 40 s on 4 vCPUs (AMD EPYC)."]}}